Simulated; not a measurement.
{"formula": "Ca4Mg4Fe3H22", "space_group": "P-43m", "property": "Seebeck coefficient against doping and temperature", "of": {"carriers": "holes"}, "method": {"name": "Boltzmann equation at a constant relaxation time, on HSE06's bands with spin–orbit coupling", "program": "The DFT code and BoltzTraP2 26.3.1", "known_error": "In our only tests with gaps over 1 eV in r²SCAN, on three oxides and TiCoSb, whose gaps reach 2.2 eV, it fell short of all 14 measured coefficients, typically by a third. Our tests had bands that were fitted to HSE06's levels at fewer k-points."}, "notes": ["Each mass is that of one parabolic band with as many holes and the same conductivity or Seebeck coefficient.", "While one sign of carrier conducts, the coefficient depends on how the relaxation time changes with energy, and not on its length. The second set of values has scattering in proportion to the density of states, which in doped crystals missed measurements by more, nearly always falling short, and sometimes had the wrong sign.", "Doping only moves the Fermi level in the static crystal's bands, which is crude at 10²¹ per cm³. Phonon drag and polarons are left out, and whether the crystal can be so doped or so heated isn't calculated.", "The remaining notes are on the crystal's structure and ground state.", "The gap in r²SCAN is typically 20 to 30% too narrow, by our tests."], "caution": "Some of these results are doubtful; see the notes after them.", "values": {"net_doping_per_cm3": [1e+18, 1e+19, 1e+20, 1e+21], "seebeck_coefficient_microvolt_per_K": {"300 K": [835, 636, 438, 238], "600 K": [904, 705, 507, 310], "900 K": [957, 759, 561, 364]}, "seebeck_coefficient_with_scattering_by_density_of_states_microvolt_per_K": {"300 K": [830, 632, 433, 233], "600 K": [915, 716, 518, 322], "900 K": [1006, 807, 609, 414]}, "conductivity_over_relaxation_time_1e18_per_ohm_m_s": {"300 K": [0.0013, 0.013, 0.13, 1.2], "600 K": [0.00081, 0.0081, 0.081, 0.78], "900 K": [0.00067, 0.0067, 0.067, 0.66]}, "fermi_level_below_the_valence_band_top_eV": {"300 K": [-0.21, -0.15, -0.09, -0.03], "600 K": [-0.46, -0.34, -0.22, -0.1], "900 K": [-0.73, -0.55, -0.37, -0.19]}, "conductivity_mass_in_electron_masses": {"300 K": [22, 22, 22, 24], "600 K": [35, 35, 35, 36], "900 K": [42, 42, 42, 43]}, "seebeck_mass_in_electron_masses": {"300 K": [14, 14, 14, 13], "600 K": [12, 12, 12, 12], "900 K": [12, 12, 12, 12]}, "highest_power_factor_over_relaxation_time_1e10_W_per_m_K2_s": {"300 K": 6.8, "600 K": 7.5, "900 K": 8.7}, "doping_at_that_power_factor_per_cm3": {"300 K": 1e+21, "600 K": 1e+21, "900 K": 1e+21}, "seebeck_coefficient_at_that_power_factor_microvolt_per_K": {"300 K": 238, "600 K": 310, "900 K": 364}, "gap_of_these_bands_eV": 3.79}, "structure": {"cell": {"a": 6.635}, "sites": [["Ca", "4e", 0.2075, 0.2075, 0.2075], ["Mg", "4e", 0.711, 0.711, 0.711], ["Fe", "3c", 0, 0.5, 0.5], ["H", "4e", 0.8712, 0.8712, 0.8712], ["H", "6g", 0.2363, 0.5, 0.5], ["H", "12h", 0.263, 0.5, 0]], "relaxed_in": "r²SCAN", "starting_structure": "a calculated one from the Materials Project"}, "ground_state": {"method": "r²SCAN", "program": "dft", "energy_above_hull_meV_per_atom": 0, "magnetic_order": "none"}, "notes_on_the_results": {"notes": ["The holes are so heavy that they may hop rather than move in bands, which the calculation assumes.", "HSE06's levels were calculated at every k-point. A rough fit to them, from r²SCAN's bands, served only to choose the first of those k-points.", "The bands have a gap of 3.79 eV, against a gap of 1.98 eV in r²SCAN with spin–orbit coupling.", "Within 0.3 eV of their top, the valence bands have maxima at X (one valley), at Γ (one valley), at Γ (one valley, 0.07 eV lower), at a point near k = (0.4, 0.07, 0.07) (one valley, in one spin–orbit branch, 0.11 eV lower) and further off at other points. Here k is in the reciprocal axes of the conventional cell. Valleys with a barrier of under 15 meV between them count as one. Where the coupling parts the spins, a valley that is named for a point may lie beside it. Where two bands cross, the interpolation can make the crossing look like a valley.", "The sums count the calculated bands' states within 1.2 eV of the band edges, with BoltzTraP2's limit on the Fermi function's argument (fd._FD_XMAX) set to 60. For the second set, our script finds the mean squared velocity at each energy in bins of 0.005 meV, on up to eight randomly shifted k-meshes.", "BoltzTraP2 interpolated the bands from 36 k-points that symmetry leaves distinct, and misses further points near the edges by about 1 meV. As a check, the sums were repeated with those further points in the interpolation, with other random shifts. That changes the given tables of Seebeck coefficients and conductivities by 2% or less, with a coefficient's size taken as at least 86 μV/K and at most 500.", "The highest power factor is sought among the dopings of 10¹⁷ to 10²¹ per cm³ that give the coefficient the carriers' own sign, and leave the Fermi level within 0.5 eV of the gap. At 300, 600 and 900 K it is still rising at one of those limits."]}, "run_times": {"this_property": ["r²SCAN+SOC single point with band energies, 4 runs (33 atoms, 32 k-points): from 14 s (bands at 4 k-points) to 40 s (bands at 43 k-points) on 16 vCPUs (AMD EPYC), summing to 91 s.", "Gaussian-process model of a hybrid's correction to the bands, 4 runs: 2 to 3 s each on 4 vCPUs (AMD EPYC), summing to 9 s.", "HSE06+SOC single point with band energies, 5 runs (33 atoms, 3×3×3 k-mesh, light settings): from 80 s (bands at 6 k-points) to 1.8 min (bands at 9 k-points) on 32 vCPUs, summing to 7.8 min.", "HSE06+SOC single point with band energies, 2 runs (33 atoms, 3×3×3 k-mesh, light settings): 13 min (bands at 32 k-points) and 14 min (bands at 33 k-points) on 32 vCPUs (Intel Xeon).", "BoltzTraP2, band interpolation and Boltzmann transport, 2 runs (33 atoms, 28 bands): 31 s (60 irreducible k-points) and 34 s (36 irreducible k-points) on 4 vCPUs (AMD EPYC).", "BoltzTraP2, band interpolation and search for valleys (33 atoms, 28 bands, 36 irreducible k-points): 3 s on 4 vCPUs (AMD EPYC).", "Together these used 19 vCPU-hours."]}}